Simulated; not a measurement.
{"formula": "Ba2LaMg", "space_group": "P4mm", "property": "orbital make-up of the electronic states", "method": {"name": "r²SCAN, with Löwdin's projections of the states", "program": "our DFT code", "known_error": "In our tests on 61 crystals, our DFT code and VASP agreed within 0.05 eV on a centre and 1 point on a share nine times in ten, but another choice of orbitals often changes a share by 10 to 60% of itself, and typically moves a centre by 0.1 eV, or by 0.3 for an early metal's d and 0.7 for a metal's p."}, "notes": ["Our DFT code projects the states on free atoms' orbitals, made orthogonal by Löwdin's method, and our own script averages over energy, so counts and shares are approximate.", "A shell's centre is the mean energy of the middle 80% of its filled states, over all its element's atoms, and its marks are the means around their 10% and 90% points. Its count includes its share of the bonds, so a formally empty shell has one too.", "Energies are from the Fermi level, and states are counted down to −12 eV, or −17 for Ba 5p and La 5d. A shell may have gaps between its marks, so its centre is a mean and needn't be a level. Weight in a distant band can pull a mark far out, and the centre too.", "Densities of states are of both spins, and are converged to about 5%, except beside narrow peaks and in dips. Those at the Fermi level are averaged over about 0.1 eV, so beside a steep edge they take in its tail.", "The rest of the states lies in shells that aren't named, such as most elements' outer s, or in no orbital, as between the atoms. Most metals' empty p shells aren't projected on, so their neighbours' counts and shares take in part of that weight.", "The empty d shell of Ba is projected on for the shares, and not for the counts.", "The d shells of Ba and La are wide enough to take in part of the neighbours' states, so their weight in the filled states and at the Fermi level can be too high.", "The f shell of La is empty in the free atom, so its count is mixed in from other states, and its weight in the filled states and at the Fermi level depends much on the projection.", "These states are calculated without spin–orbit coupling, which would split Ba 5p.", "The remaining notes are on the crystal's structure and ground state.", "r²SCAN can give a metal moments that are too large, or that the real one lacks, and can choose the wrong order."], "structure": {"cell": {"a": 4.231, "c": 10.525}, "sites": [["Ba", "1a", 0, 0, 0], ["Ba", "1b", 0.5, 0.5, 0.355], ["La", "1a", 0, 0, 0.621], ["Mg", "1b", 0.5, 0.5, 0.7789]], "relaxed_in": "r²SCAN", "starting_structure": "a calculated one from the Alexandria database"}, "values": {"filled_shells": {"Ba 5p": {"electrons_per_atom": 6.0, "centre_eV": -14.48, "lower_mark_eV": -14.7, "upper_mark_eV": -14.3}, "La 5d": {"electrons_per_atom": 2.9, "centre_eV": -0.77, "lower_mark_eV": -2.2, "upper_mark_eV": -0.2}, "La 4f": {"electrons_per_atom": 0.1, "centre_eV": -0.48, "lower_mark_eV": -1.3, "upper_mark_eV": -0.1}}, "states_at_the_fermi_level_per_eV_per_atom": 0.92, "mean_states_per_eV_per_atom_in_ranges_from_the_fermi_level": {"−1.5 to 0 eV": 1.05, "−0.3 to 0 eV": 1.09, "0 to 0.3 eV": 1.05, "0 to 1.5 eV": 1.6}, "shares_at_the_fermi_level_percent": {"Ba 5d": 52, "La 5d": 30, "La 4f": 3, "the rest": 15}, "states_at_the_fermi_level_per_eV_per_atom_of_its_element": {"Ba 5d": 0.96, "La 5d": 1.12, "La 4f": 0.093}}, "ground_state": {"method": "r²SCAN", "program": "our DFT code", "energy_above_hull_meV_per_atom": 71, "magnetic_order": "ferromagnetic"}, "notes_on_the_results": {"notes": ["Within 1.5 eV of the Fermi level the density of states, per eV and atom and averaged over about 0.1 eV, is highest (3.54) at the upper end of that range. Within 1.5 eV of the Fermi level it is lowest (0.48) at the lower end of that range."]}, "run_times": {"this_property": ["Our DFT code, r²SCAN single point with density of states, 4 runs (4 atoms, 324 k-points, 1,792-point k-mesh for the density of states, spin-polarised): 84 s to 4.2 min each on 16 vCPUs (Intel Xeon), summing to 11 min.", "Of these, the runs added for the analysis of the shells (methods run: r²SCAN) used 91 vCPU-minutes.", "Of these, the runs added for the analysis of the Fermi level (methods run: r²SCAN) used 87 vCPU-minutes.", "A calculation may also rest on runs that weren't added for it."]}}